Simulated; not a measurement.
{"formula": "YIn3Te4", "space_group": "R-3m", "property": "Bader charges", "method": {"name": "r²SCAN+rVV10, with Bader's analysis of the density", "program": "our DFT code", "known_error": "In our tests on over 100 crystals, our DFT code's and VASP's mean charges of an element differed by 0.01 e in the median, and by about 0.3 e at most, in perchlorates, where our DFT code's match a calculation with all the electrons."}, "notes": ["Sites are numbered by element in the order of the structure's list, and are given only where an element's atoms differ by 0.05 e or more.", "A Bader charge is not an oxidation state: in a salt it's usually smaller, and in an alloy it also counts how the atoms share the space.", "Our own script averages the atoms' charges, and gives any maximum of the density on a bond between two like atoms of a non-metal or metalloid to those atoms.", "Electrons between the atoms, as in an electride, count as an atom's unless the density has a maximum there.", "The values leave out spin–orbit coupling."], "values": {"mean_charges_e": {"Y": 1.82, "In": 0.65, "Te": -0.94}, "charges_of_unlike_sites_e": {"In1": 0.8, "In2": 0.57, "Te1": -0.71, "Te2": -1.17}, "mean_basin_volumes_Å3": {"Y": 16.7, "In": 25.2, "Te": 40.2}}, "structure": {"cell": {"a": 4.364, "c": 46.034}, "sites": [["Y", "3a", 0, 0, 0], ["In", "3b", 0, 0, 0.5], ["In", "6c", 0, 0, 0.2467], ["Te", "6c", 0, 0, 0.1292], ["Te", "6c", 0, 0, 0.3721]], "relaxed_in": "r²SCAN+rVV10", "starting_structure": "a calculated one from the Alexandria database"}, "ground_state": {"method": "r²SCAN+rVV10", "program": "our DFT code", "energy_above_hull_meV_per_atom": 62, "magnetic_order": "none"}, "run_times": {"this_property": ["Our DFT code, r²SCAN+rVV10 single point with Bader charges (8 atoms, 432 k-points): 32 s on 4 vCPUs (AMD EPYC)."]}}